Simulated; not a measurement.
{"formula": "ZrBi2", "space_group": "Pnnm", "property": "orbital make-up of the electronic states", "method": {"name": "r²SCAN+rVV10, with Löwdin's projections of the states", "program": "our DFT code", "known_error": "In our tests on 61 crystals, our DFT code and VASP agreed within 0.05 eV on a centre and 1 point on a share nine times in ten, but another choice of orbitals often changes a share by 10 to 60% of itself, and typically moves a centre by 0.1 eV, or by 0.3 for an early metal's d and 0.7 for a metal's p."}, "notes": ["Our DFT code projects the states on free atoms' orbitals, made orthogonal by Löwdin's method, and our own script averages over energy, so counts and shares are approximate.", "A shell's centre is the mean energy of the middle 80% of its filled states, over all its element's atoms, and its marks are the means around their 10% and 90% points. Its count includes its share of the bonds, so a formally empty shell has one too.", "Energies are from the Fermi level, and states are counted down to −17 eV. A shell may have gaps between its marks, so its centre is a mean and needn't be a level. Weight in a distant band can pull a mark far out, and the centre too.", "Densities of states are of both spins, and are converged to about 5%, except beside narrow peaks and in dips. Those at the Fermi level are averaged over about 0.1 eV, so beside a steep edge they take in its tail.", "The rest of the states lies in shells that aren't named, such as most elements' outer s, or in no orbital, as between the atoms. Most metals' empty p shells aren't projected on, so their neighbours' counts and shares take in part of that weight.", "These states are calculated without spin–orbit coupling, which would split Bi 6p."], "caution": "The crystal's structure or ground state is in some doubt; see the notes after the results.", "values": {"filled_shells": {"Zr 4d": {"electrons_per_atom": 3.2, "centre_eV": -2.13, "lower_mark_eV": -6.7, "upper_mark_eV": -0.6}, "Bi 6s": {"electrons_per_atom": 1.7, "centre_eV": -11.2, "lower_mark_eV": -12.7, "upper_mark_eV": -7.7}, "Bi 6p": {"electrons_per_atom": 3.3, "centre_eV": -3.02, "lower_mark_eV": -5.9, "upper_mark_eV": -1.1}}, "states_at_the_fermi_level_per_eV_per_atom": 0.21, "mean_states_per_eV_per_atom_in_ranges_from_the_fermi_level": {"−1.5 to 0 eV": 0.53, "−0.3 to 0 eV": 0.27, "0 to 0.3 eV": 0.28, "0 to 1.5 eV": 0.63}, "shares_at_the_fermi_level_percent": {"Zr 4d": 50, "Bi 6p": 43, "Bi 6s": 3, "the rest": 4}, "states_at_the_fermi_level_per_eV_per_atom_of_its_element": {"Zr 4d": 0.32, "Bi 6s": 0.011, "Bi 6p": 0.14}}, "structure": {"cell": {"a": 10.303, "b": 15.545, "c": 4.024}, "sites": [["Zr", "4g", 0.0214, 0.2488, 0], ["Zr", "4g", 0.1639, 0.506, 0], ["Bi", "4g", 0.122, 0.0571, 0], ["Bi", "4g", 0.2671, 0.6995, 0], ["Bi", "4g", 0.344, 0.348, 0], ["Bi", "4g", 0.4875, 0.8944, 0]], "relaxed_in": "r²SCAN+rVV10", "starting_structure": "a calculated one from the Materials Project"}, "ground_state": {"method": "r²SCAN+rVV10", "program": "our DFT code", "energy_above_hull_meV_per_atom": 0, "magnetic_order": "none"}, "notes_on_the_results": {"notes": ["Within 1.5 eV of the Fermi level the density of states, per eV and atom and averaged over about 0.1 eV, is highest (1.15) at the upper end of that range. Within 1.5 eV of the Fermi level it is lowest (0.20) at +0.05 eV.", "The remaining notes are on the crystal's structure and ground state.", "Learned potentials relaxed some other structures of this formula and put them higher, and DFT didn't calculate them, so one may still be lower.", "Spin–orbit coupling takes the ground state's density of states at the Fermi level from 0.21 to 0.25 per eV per atom."]}, "run_times": {"this_property": ["Our DFT code, r²SCAN+rVV10 single point with density of states (24 atoms, 108 k-points, 560-point k-mesh for the density of states): 2.3 min on 16 vCPUs (AMD EPYC)."]}}